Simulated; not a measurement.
{"formula": "BaAgAu2Sn", "space_group": "I-4m2", "property": "electric field gradients and quadrupole couplings", "method": {"name": "r²SCAN", "program": "dft", "known_error": "These runs use's own PAW data, which differ from the ground state's."}, "notes": ["The gradients are for atoms at rest. Vzz is the tensor's principal value of largest size. A coupling is the size of eQVzz/h, for the isotope's tabulated quadrupole moment Q (Stone, IAEA, INDC(NDS)-0833, 2021).", "Spin–orbit coupling is left out, which can move the gradients at and beside Au and Sn. In our tests it moved some heavy elements' by next to nothing, and Bi's in Bi₂Se₃ by over half."], "caution": "Some of these results are doubtful; see the notes after them.", "structure": {"cell": {"a": 4.561, "c": 12.153}, "sites": [["Ba", "2a", 0, 0, 0], ["Ag", "2c", 0, 0.5, 0.25], ["Au", "4e", 0, 0, 0.3864], ["Sn", "2d", 0, 0.5, 0.75]], "relaxed_in": "r²SCAN", "starting_structure": "a calculated one from the Alexandria database"}, "values": {"sites": {"Ba": {"Vzz_1e21_V_per_m2": 5.28, "asymmetry": 0.0, "isotope": "137Ba", "quadrupole_coupling_size_MHz": 30.1, "highest_NQR_line_MHz": 15.1}, "Ag": {"Vzz_1e21_V_per_m2": 4.44, "asymmetry": 0.0}, "Au": {"Vzz_1e21_V_per_m2": 19.9, "asymmetry": 0.86, "Vzz_axis": "at right angles to c", "isotope": "197Au", "quadrupole_coupling_size_MHz": 263, "highest_NQR_line_MHz": 147}, "Sn": {"Vzz_1e21_V_per_m2": -10.3, "asymmetry": 0.0}}}, "ground_state": {"method": "r²SCAN", "program": "dft", "energy_above_hull_meV_per_atom": 42, "magnetic_order": "none"}, "notes_on_the_results": {"notes": ["By Löwdin's projections in the DFT code, Au's d orbitals hold 9.70 electrons, and dxy + dx²−y² − (dxz + dyz)/2 − dz² is −0.03, with z along the axis of Vzz. These counts move charge from anions to cations, so they compare only between sites with like neighbours, and to about 0.03 electron. A positive imbalance makes Vzz more positive, but uneven p orbitals, which aren't counted, often outweigh it.", "The gradient at Au is less sure than the known error says. Those of linear gold(I) were 11 to 38% too small, and those of square-planar gold(III) up to 1.9 mm/s off, most of all where the measured one is near zero.", "At Ba, Ag and Sn, a coarser mesh of k-points may change the gradient by up to a quarter, or by 0.04 × 10²¹ V/m² where it is small.", "Where the asymmetry is near 1, Vzz's sign and axis say little."]}, "run_times": {"this_property": ["r²SCAN single point with electric field gradients (5 atoms, 3,200 k-points): 53 s on 4 vCPUs (Intel Xeon).", "r²SCAN single point with electric field gradients on a coarser k-mesh as a check (5 atoms, 1,600 k-points): 43 s on 4 vCPUs (Intel Xeon).", "r²SCAN single point (5 atoms, 800 k-points): 29 s on 4 vCPUs (AMD EPYC).", "Together these used 8.3 vCPU-minutes."]}}